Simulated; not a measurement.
{"formula": "TiV5Mn6", "space_group": "Cmmm", "property": "magnetocrystalline anisotropy and orbital moments", "method": {"name": "r²SCAN with spin–orbit coupling, in the projected form, by second variation, summed by tetrahedra, without the spins' canting", "program": "dft", "known_error": "On 20 ferromagnetic metals in our tests, given their measured structures and orders, it had the measured easy direction for 16 and the anisotropy constant within a factor of two for 10, but another order can reverse its sign. r²SCAN has no unique form for spins that can tilt. On 60 random magnets with small cells, in the DFT code but with smearing, older PAW data and coarser k-meshes, the spin–orbit part in its multicollinear form, which we trust less, differed from the projected form's by a median of 21%, and had the other sign for 6."}, "notes": ["The anisotropy is for 0 K, and includes the dipolar energy. We haven't tested the orbital moments against measurements.", "The remaining notes are on the crystal's structure and ground state.", "r²SCAN can give a metal moments that are too large, or that the real one lacks, and can choose the wrong order.", "r²SCAN's large moments on V made several metals' volumes over 5% too large in our tests."], "values": {"anisotropy_constant_MJ_per_m3": 0.038, "anisotropy_energy_meV_per_magnetic_atom": 0.0034, "easy_axis": "c", "hard_axis": "a", "direction_is_clear_of_the_k_point_error": true, "spin_magnetisation_T": 0.15, "orbital_moments_μB": {"spins along c": {"Ti": -0.018, "V1": -0.025, "V2": -0.026, "V3": -0.024, "Mn1": 0.01, "Mn2": 0.01}, "spins along b": {"Ti": -0.017, "V1": -0.024, "V2": -0.025, "V3": -0.024, "Mn1": 0.01, "Mn2": 0.01}}}, "structure": {"cell": {"a": 4.205, "b": 12.626, "c": 5.969}, "sites": [["Ti", "2a", 0, 0, 0], ["V", "2d", 0, 0, 0.5], ["V", "4i", 0, 0.3343, 0], ["V", "4j", 0, 0.3333, 0.5], ["Mn", "4l", 0, 0.5, 0.2544], ["Mn", "8n", 0, 0.1687, 0.2533]], "relaxed_in": "r²SCAN", "starting_structure": "a calculated one from the Alexandria database"}, "ground_state": {"method": "r²SCAN", "program": "dft", "energy_above_hull_meV_per_atom": 9, "magnetic_order": "ferrimagnetic"}, "notes_on_the_results": {"notes": ["In the calculated order, spins are opposed in all of the Mn2–V3 pairs at 2.55 Å and in all of the Mn1–V1 pairs at 2.56 Å. An element's sites are numbered as they come in the structure. The real crystal's pattern can be another.", "Spin–orbit coupling is added to the collinear state by second variation. In r²SCAN the spin moments within atomic spheres are Ti −0.93, V1 −1.90, V2 −1.92, V3 −1.88, Mn1 2.43, Mn2 2.56 μB. The magnetic atoms are taken to be those of V1, V2, V3, Mn1 and Mn2.", "The easiest direction is c. Spins along b cost 0.0034 meV per magnetic atom more, and along a, the hardest, 0.0048. The barrier between the first two is K = 0.0375 MJ/m³, to within about 0.0034 from the k-points and how they are summed.", "In meV per magnetic atom, the energy along b less that along c is made of +0.0036 from spin–orbit coupling in second variation with smearing, +0.0006 from removing the smearing and −0.0008 from the dipolar fields between the atoms (without a sample's shape). Half the change in each element's spin–orbit energy is Ti +0.0002, V +0.0017, Mn +0.0017. That splits what two elements cause together equally between them, and would add up to the first part if second order were exact.", "Orbital moments are means over a site's atoms, projected on orthogonalised (Löwdin) atomic orbitals, in second variation, and positive where parallel to the atom's spin.", "The anisotropy field 2|K|/M would be 0.61 T and the hardness 1.40, but no field, magnetic hardness or energy product is given as a value where μ₀M is under 0.2 T.", "The dipolar part is summed over the spin density of the run without spin–orbit coupling. It leaves out each atom's field on itself, taking an atom to be all the points that lie nearest to it. With touching spheres as the atoms, it would be −0.0009 meV per magnetic atom, in place of −0.0008.", "In its projected form, r²SCAN sees the spin density only along the direction that is being tested, so a tilt of the spins away from that direction has no exchange field. Symmetry lets the spins cant when they lie along some of these directions. The projected form leaves out the energy of that canting, which can exceed the whole anisotropy, and reverse its sign.", "The finest k-mesh has 2,400 points. The directions' energies are summed on it by tetrahedra, which have no smearing but converge more slowly with the k-mesh. The density, the spin and orbital moments and the elements' shares have a Gaussian smearing of 0.1 eV. The PAW data and the cutoff, of 528 eV, are the defaults of the DFT code."]}, "run_times": {"this_property": ["r²SCAN single point (12 atoms, 300 k-points, spin-polarised): 24 s on 4 vCPUs (Intel Xeon).", "NumPy and SciPy, dipolar sum over the spin density: 4 s on 4 vCPUs (Intel Xeon).", "r²SCAN single point with force-theorem magnetic anisotropy, continued from the converged state (12 atoms, 300 k-points, 2,400-point k-mesh for the non-self-consistent bands, spin-polarised): 5.5 min on 4 vCPUs (Intel Xeon).", "Together these used 24 vCPU-minutes."]}}